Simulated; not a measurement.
{"formula": "Tm2S3", "space_group": "Ia-3", "property": "relaxed structure and ground state", "method": {"name": "PBEsol", "program": "our DFT code", "in_general": "The crystal is relaxed with density functional theory in our DFT code, a plane-wave PAW code, using PBEsol, a GGA functional, with spin. DFT starts from a learned potential's guess (PET-MAD or PET-OMat) where that lies near the starting structure, and from the starting structure too where the guess goes far. A few collinear magnetic orders are tried wherever a moment survives, and the relaxation keeps the starting symmetry unless such an order lowers it. All this is at 0 K, for perfectly ordered crystals, without zero-point energy, spin–orbit coupling, a Hubbard U or long-range dispersion forces.", "caveats": ["Tm's empty 4f level may really lie below the conduction band, and narrow the gap.", "Holding 4f in the core can leave false steps in formation energy against La and Lu, which keep it in the valence. We haven't measured them in PBEsol. A frozen 4f shell overstates the lanthanides' contraction. In our r²SCAN tests against measured cells, insulators' volumes were typically 2% too large with Pr or Nd and 1 to 2% too small with Dy to Tm, against 0.5% too large with Y, La or Lu.", "Our PAW files hold the 4f electrons of Tm in the core, as those of a trivalent ion, so its 4f moments and levels are left out unless a method treats that shell by name."]}, "notes": ["Tm is calculated as trivalent, with its 4f electrons held in the core, so their moment and levels are left out. Its PAW file is pslibrary's, regenerated by Quantum ESPRESSO 7.5's atomic code with an added f projector that was set by agreement with VASP.", "Holding 4f in the core can leave false steps in formation energy against La and Lu, which keep it in the valence. We haven't measured them in PBEsol. A frozen 4f shell overstates the lanthanides' contraction. In our r²SCAN tests against measured cells, insulators' volumes were typically 2% too large with Pr or Nd and 1 to 2% too small with Dy to Tm, against 0.5% too large with Y, La or Lu. Tm's empty 4f level may really lie below the conduction band, and narrow the gap."], "structure": {"cell": {"a": 12.368}, "sites": [["Tm", "8a", 0, 0, 0], ["Tm", "24d", 0.2995, 0, 0.25], ["S", "48e", 0.0885, 0.1442, 0.6334]], "relaxed_in": "PBEsol", "starting_structure": "a measured one from the Crystallography Open Database", "before_relaxation": {"space_group": "Ia-3", "cell": {"a": 12.489}, "sites": [["Tm", "8a", 0, 0, 0], ["Tm", "24d", 0.2978, 0, 0.25], ["S", "48e", 0.0891, 0.1438, 0.6334]]}}, "values": {"volume_Å3_per_atom": 23.65, "density_g_per_cm3": 6.09, "formation_energy_eV_per_atom": -2.121, "band_gap_eV": 2.08, "least_direct_gap_eV": 2.08, "magnetic_order_without_4f_moments": "none"}, "measured": ["Measured at an unlisted temperature: a = 12.489 Å (Zhurnal Neorganicheskoi Khimii 35, 869, 1990; COD 1537163). The relaxed volume is 2.9% smaller. In the measured cell, the relaxed fractional coordinates put every atom within 0.03 Å of its measured place."], "notes_on_the_results": {"notes": ["Relaxed Tm₂S₃: space group Ia-3, 40 atoms in the primitive cell, 23.65 Å³ per atom, 6.09 g/cm³", "Neighbours: Tm1 has 6 S at 2.66 Å [TmS₆ octahedron, angles 83 to 97°]. Tm2 has 6 S (2 at 2.67 and 4 at 2.68 Å). S has 4 Tm (1 at 2.66, 1 at 2.67 and 2 at 2.68 Å). The shortest Tm–Tm distance is 3.96 Å.", "Formation energy: −2.121 eV per atom, from hcp Tm (space group P6_3/mmc) and orthorhombic S₈ (space group Fddd).", "Magnetism: no moments survive from a start with parallel spins. Tm's 4f moment is left out, since its 4f electrons are held in the core.", "Band gap (PBEsol): 2.08 eV, direct, at Γ."]}, "run_times": {"this_calculation": ["The learned potential PET-OMat, first guess at the structure, which DFT may not use (40 atoms): 7 s on 4 vCPUs (Intel Xeon).", "Our DFT code, PBEsol single point, 2 runs (40 atoms): 16 s (4×4×4 k-mesh) and 37 s (3×3×3 k-mesh, spin-polarised) on 4 vCPUs (AMD EPYC).", "Our DFT code, PBEsol relaxation (40 atoms, 3×3×3 k-mesh, 6 steps): 49 s on 16 vCPUs (AMD EPYC).", "Our DFT code, PBEsol single point with band energies (40 atoms, 3×3×3 k-mesh, bands at 8 k-points): 8 s on 16 vCPUs (AMD EPYC).", "Our DFT code, PBEsol single point with band energies (40 atoms, 3×3×3 k-mesh, bands at 2 k-points): 15 s on 4 vCPUs (AMD EPYC).", "Together these used 20 vCPU-minutes."]}}